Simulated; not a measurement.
{"formula": "Ca2VN3", "space_group": "C2/c", "property": "infrared spectrum", "method": {"name": "r²SCAN, from the harmonic vibrations at Γ and the Born charges", "program": "dft", "known_error": "In our tests of r²SCAN on 200 measured infrared and Raman lines of 41 crystals, half of the frequencies were within 1.6% and nine in ten within 7%, soft ones worst, but no intensity was compared with a measurement."}, "notes": ["By symmetry, the optical modes are 17Ag + 19Bg, seen in Raman spectra alone; and 16Au + 17Bu, seen in infrared spectra alone.", "Only a few kinds of bond are examined in naming a mode's motion, so it may also stretch others.", "The lines are at their harmonic, transverse frequencies. Stability away from Γ wasn't calculated. Intensities are areas, averaged over directions and for a mole of the formula as it's written. A relative one has the largest as 100, and is null where symmetry forbids the line. Brackets give the direction of the field that is absorbed. Only the main shares of the kinetic energy are given.", "The remaining notes are on the crystal's structure and ground state.", "The gap in r²SCAN is typically 20 to 30% too narrow, by our tests."], "caution": "Some of these results are doubtful; see the notes after them.", "structure": {"cell": {"a": 5.579, "b": 10.386, "c": 11.581, "beta": 92.18}, "sites": [["Ca", "8f", 0.2287, 0.1127, 0.4229], ["Ca", "8f", 0.2409, 0.2029, 0.8526], ["V", "8f", 0.2338, 0.4999, 0.8378], ["N", "4e", 0, 0.0061, 0.25], ["N", "4e", 0, 0.5879, 0.25], ["N", "8f", 0.1777, 0.3371, 0.371], ["N", "8f", 0.2163, 0.0924, 0.0381]], "relaxed_in": "r²SCAN", "starting_structure": "a measured one from the Crystallography Open Database"}, "values": {"infrared_active_lines": 33, "strongest_line_cm-1": 692, "its_intensity_km_per_mol": 1650, "total_intensity_km_per_mol": 8526, "highest_polar_longitudinal_frequency_cm-1": 965, "lines": [{"frequency_cm-1": 80, "symmetry": "Bg", "relative_intensity": null, "raman_active": true, "kinetic_energy": "Ca 45%, V 31%, N 24%"}, {"frequency_cm-1": 111, "symmetry": "Au (∥ b)", "relative_intensity": 0, "raman_active": false, "kinetic_energy": "Ca 70%, N 21%"}, {"frequency_cm-1": 117, "symmetry": "Bu (⊥ b)", "relative_intensity": 0, "raman_active": false, "kinetic_energy": "Ca 64%, N 19%, V 18%"}, {"frequency_cm-1": 119, "symmetry": "Ag", "relative_intensity": null, "raman_active": true, "kinetic_energy": "Ca 41%, N 38%, V 20%"}, {"frequency_cm-1": 127, "symmetry": "Ag", "relative_intensity": null, "raman_active": true, "kinetic_energy": "Ca 47%, N 29%, V 25%"}, {"frequency_cm-1": 146, "symmetry": "Bg", "relative_intensity": null, "raman_active": true, "kinetic_energy": "Ca 86%"}, {"frequency_cm-1": 150, "symmetry": "Bu (⊥ b)", "relative_intensity": 8, "raman_active": false, "kinetic_energy": "Ca 62%, N 26%"}, {"frequency_cm-1": 173, "symmetry": "Ag", "relative_intensity": null, "raman_active": true, "kinetic_energy": "Ca 81%"}, {"frequency_cm-1": 173, "symmetry": "Bg", "relative_intensity": null, "raman_active": true, "kinetic_energy": "Ca 80%"}, {"frequency_cm-1": 175, "symmetry": "Bu (⊥ b)", "relative_intensity": 8, "raman_active": false, "kinetic_energy": "Ca 85%"}, {"frequency_cm-1": 176, "symmetry": "Au (∥ b)", "relative_intensity": 2, "raman_active": false, "kinetic_energy": "Ca 81%"}, {"frequency_cm-1": 189, "symmetry": "Ag", "relative_intensity": null, "raman_active": true, "kinetic_energy": "Ca 59%, N 39%"}, {"frequency_cm-1": 192, "symmetry": "Bu (⊥ b)", "relative_intensity": 19, "raman_active": false, "kinetic_energy": "N 61%, Ca 32%"}, {"frequency_cm-1": 192, "symmetry": "Au (∥ b)", "relative_intensity": 3, "raman_active": false, "kinetic_energy": "Ca 52%, N 40%"}, {"frequency_cm-1": 193, "symmetry": "Bg", "relative_intensity": null, "raman_active": true, "kinetic_energy": "V 44%, Ca 30%, N 26%"}, {"frequency_cm-1": 203, "symmetry": "Ag", "relative_intensity": null, "raman_active": true, "kinetic_energy": "Ca 86%"}, {"frequency_cm-1": 205, "symmetry": "Au (∥ b)", "relative_intensity": 0, "raman_active": false, "kinetic_energy": "Ca 77%, N 17%"}, {"frequency_cm-1": 211, "symmetry": "Bg", "relative_intensity": null, "raman_active": true, "kinetic_energy": "Ca 70%, N 16%"}, {"frequency_cm-1": 217, "symmetry": "Bg", "relative_intensity": null, "raman_active": true, "kinetic_energy": "Ca 69%, N 17%"}, {"frequency_cm-1": 224, "symmetry": "Au (∥ b)", "relative_intensity": 0, "raman_active": false, "kinetic_energy": "Ca 66%, N 29%"}, {"frequency_cm-1": 226, "symmetry": "Bu (⊥ b)", "relative_intensity": 1, "raman_active": false, "kinetic_energy": "Ca 69%, N 26%"}, {"frequency_cm-1": 226, "symmetry": "Ag", "relative_intensity": null, "raman_active": true, "kinetic_energy": "Ca 83%"}, {"frequency_cm-1": 235, "symmetry": "Au (∥ b)", "relative_intensity": 3, "raman_active": false, "kinetic_energy": "Ca 87%"}, {"frequency_cm-1": 236, "symmetry": "Bg", "relative_intensity": null, "raman_active": true, "kinetic_energy": "N 63%, Ca 32%"}, {"frequency_cm-1": 245, "symmetry": "Ag", "relative_intensity": null, "raman_active": true, "kinetic_energy": "Ca 75%, N 20%"}, {"frequency_cm-1": 248, "symmetry": "Bg", "relative_intensity": null, "raman_active": true, "kinetic_energy": "Ca 84%"}, {"frequency_cm-1": 250, "symmetry": "Au (∥ b)", "relative_intensity": 10, "raman_active": false, "kinetic_energy": "N 46%, Ca 38%, V 16%"}, {"frequency_cm-1": 251, "symmetry": "Bu (⊥ b)", "relative_intensity": 0, "raman_active": false, "kinetic_energy": "Ca 83%"}, {"frequency_cm-1": 267, "symmetry": "Au (∥ b)", "relative_intensity": 10, "raman_active": false, "kinetic_energy": "N 67%, Ca 24%"}, {"frequency_cm-1": 267, "symmetry": "Bu (⊥ b)", "relative_intensity": 16, "raman_active": false, "kinetic_energy": "Ca 44%, N 28%, V 27%"}, {"frequency_cm-1": 271, "symmetry": "Ag", "relative_intensity": null, "raman_active": true, "kinetic_energy": "Ca 76%"}, {"frequency_cm-1": 278, "symmetry": "Bg", "relative_intensity": null, "raman_active": true, "kinetic_energy": "N 45%, V 34%, Ca 21%"}, {"frequency_cm-1": 284, "symmetry": "Bg", "relative_intensity": null, "raman_active": true, "kinetic_energy": "Ca 74%"}, {"frequency_cm-1": 286, "symmetry": "Bu (⊥ b)", "relative_intensity": 11, "raman_active": false, "kinetic_energy": "Ca 49%, N 38%"}, {"frequency_cm-1": 287, "symmetry": "Ag", "relative_intensity": null, "raman_active": true, "kinetic_energy": "N 55%, Ca 24%, V 21%"}, {"frequency_cm-1": 307, "symmetry": "Bg", "relative_intensity": null, "raman_active": true, "kinetic_energy": "N 95%"}, {"frequency_cm-1": 318, "symmetry": "Bu (⊥ b)", "relative_intensity": 3, "raman_active": false, "kinetic_energy": "N 80%"}, {"frequency_cm-1": 321, "symmetry": "Au (∥ b)", "relative_intensity": 9, "raman_active": false, "kinetic_energy": "N 70%, Ca 27%"}, {"frequency_cm-1": 330, "symmetry": "Ag", "relative_intensity": null, "raman_active": true, "kinetic_energy": "N 59%, V 27%"}, {"frequency_cm-1": 341, "symmetry": "Bg", "relative_intensity": null, "raman_active": true, "kinetic_energy": "N 85%"}, {"frequency_cm-1": 366, "symmetry": "Bu (⊥ b)", "relative_intensity": 3, "raman_active": false, "kinetic_energy": "N 84%"}, {"frequency_cm-1": 371, "symmetry": "Au (∥ b)", "relative_intensity": 0, "raman_active": false, "kinetic_energy": "V 45%, N 36%, Ca 18%"}, {"frequency_cm-1": 372, "symmetry": "Ag", "relative_intensity": null, "raman_active": true, "kinetic_energy": "N 84%"}, {"frequency_cm-1": 395, "symmetry": "Bu (⊥ b)", "relative_intensity": 22, "raman_active": false, "kinetic_energy": "N 71%, V 27%"}, {"frequency_cm-1": 413, "symmetry": "Au (∥ b)", "relative_intensity": 1, "raman_active": false, "kinetic_energy": "N 81%, V 15%"}, {"frequency_cm-1": 416, "symmetry": "Ag", "relative_intensity": null, "raman_active": true, "kinetic_energy": "N 89%"}, {"frequency_cm-1": 425, "symmetry": "Bg", "relative_intensity": null, "raman_active": true, "kinetic_energy": "N 82%, V 16%"}, {"frequency_cm-1": 428, "symmetry": "Bu (⊥ b)", "relative_intensity": 4, "raman_active": false, "kinetic_energy": "N 72%, V 26%"}, {"frequency_cm-1": 430, "symmetry": "Au (∥ b)", "relative_intensity": 2, "raman_active": false, "kinetic_energy": "N 83%"}, {"frequency_cm-1": 442, "symmetry": "Ag", "relative_intensity": null, "raman_active": true, "kinetic_energy": "N 88%"}, {"frequency_cm-1": 449, "symmetry": "Bg", "relative_intensity": null, "raman_active": true, "kinetic_energy": "N 89%"}, {"frequency_cm-1": 460, "symmetry": "Bg", "relative_intensity": null, "raman_active": true, "kinetic_energy": "N 85%"}, {"frequency_cm-1": 470, "symmetry": "Bu (⊥ b)", "relative_intensity": 0, "raman_active": false, "kinetic_energy": "N 92%"}, {"frequency_cm-1": 495, "symmetry": "Au (∥ b)", "relative_intensity": 0, "raman_active": false, "kinetic_energy": "V 57%, N 41%"}, {"frequency_cm-1": 501, "symmetry": "Ag", "relative_intensity": null, "raman_active": true, "kinetic_energy": "V 58%, N 39%"}, {"frequency_cm-1": 580, "symmetry": "Au (∥ b)", "relative_intensity": 6, "raman_active": false, "kinetic_energy": "N 61%, V 38%", "motion": "stretches V–N"}, {"frequency_cm-1": 584, "symmetry": "Ag", "relative_intensity": null, "raman_active": true, "kinetic_energy": "N 59%, V 40%"}, {"frequency_cm-1": 692, "symmetry": "Bu (⊥ b)", "relative_intensity": 100, "raman_active": false, "kinetic_energy": "N 84%, V 16%", "motion": "stretches V–N"}, {"frequency_cm-1": 692, "symmetry": "Bg", "relative_intensity": null, "raman_active": true, "kinetic_energy": "N 85%", "motion": "stretches V–N"}, {"frequency_cm-1": 746, "symmetry": "Bu (⊥ b)", "relative_intensity": 79, "raman_active": false, "kinetic_energy": "N 77%, V 23%", "motion": "stretches V–N"}, {"frequency_cm-1": 762, "symmetry": "Bg", "relative_intensity": null, "raman_active": true, "kinetic_energy": "N 72%, V 28%", "motion": "stretches V–N"}, {"frequency_cm-1": 765, "symmetry": "Ag", "relative_intensity": null, "raman_active": true, "kinetic_energy": "N 70%, V 30%", "motion": "stretches V–N"}, {"frequency_cm-1": 779, "symmetry": "Bu (⊥ b)", "relative_intensity": 78, "raman_active": false, "kinetic_energy": "N 71%, V 28%", "motion": "stretches V–N"}, {"frequency_cm-1": 780, "symmetry": "Au (∥ b)", "relative_intensity": 98, "raman_active": false, "kinetic_energy": "N 73%, V 26%", "motion": "stretches V–N"}, {"frequency_cm-1": 861, "symmetry": "Bg", "relative_intensity": null, "raman_active": true, "kinetic_energy": "N 80%, V 20%", "motion": "stretches V–N"}, {"frequency_cm-1": 872, "symmetry": "Ag", "relative_intensity": null, "raman_active": true, "kinetic_energy": "N 85%", "motion": "stretches V–N"}, {"frequency_cm-1": 893, "symmetry": "Au (∥ b)", "relative_intensity": 1, "raman_active": false, "kinetic_energy": "N 84%, V 15%", "motion": "stretches V–N"}, {"frequency_cm-1": 935, "symmetry": "Bu (⊥ b)", "relative_intensity": 15, "raman_active": false, "kinetic_energy": "N 99%", "motion": "stretches V–N"}, {"frequency_cm-1": 944, "symmetry": "Bg", "relative_intensity": null, "raman_active": true, "kinetic_energy": "N 96%", "motion": "stretches V–N"}]}, "ground_state": {"method": "r²SCAN", "program": "dft", "energy_above_hull_meV_per_atom": 0, "magnetic_order": "none"}, "notes_on_the_results": {"notes": ["The second strongest line, at 780 cm⁻¹, is 98% as strong as the strongest, so a small error could make them change places.", "The Born charges, as means over directions and each element's atoms, are 2.41 for Ca, 3.75 for V and −2.86 for N. A line's dipole needn't follow from the mean Born charges, since their principal values run from 1.96 to 2.93 for Ca, from 3.09 to 4.56 for V and from −6.94 to −1.05 for N."]}, "run_times": {"this_property": ["r²SCAN DFPT Γ-point phonons, permittivity and Born charges with their ground state (24 atoms, 50 k-points, further k-points of its own for the field's response): 75 s on 16 vCPUs (AMD EPYC)."]}}